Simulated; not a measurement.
{"title": "A matched pair for the selective deposition of Ru: Ru(EtCp)₂, with SiMe₃(NMe₂) as the inhibitor, on Ru(0001) and on ZrO₂", "precursor": "Ru(EtCp)₂ [bis(ethylcyclopentadienyl)ruthenium]", "inhibitor": "SiMe₃(NMe₂) [(dimethylamino)trimethylsilane]", "co-reactant": "H₂ [hydrogen]", "series": ["Selective deposition: Ru(EtCp)₂ [bis(ethylcyclopentadienyl)ruthenium], after each inhibitor, on two surfaces. The first is bare Ru(0001), and the second is hydroxylated monoclinic ZrO₂(-111), with 4.5 bridging OH per nm²", "Selective deposition: Ru(EtCp)₂ [bis(ethylcyclopentadienyl)ruthenium], after SiMe₃(NMe₂) [(dimethylamino)trimethylsilane], on two surfaces. The first is bare Ru(0001), and the second is each member in turn"], "method": "Plane-wave PAW DFT, on periodic slabs. Learned potentials quenched any glass and proposed the poses and paths, and r²SCAN+rVV10 refined the lowest, so it gives the structures, bond lengths and charges. The other functionals' energies are single points on those structures, with hybrids only where the slab has a gap. A lower pose or path may exist, and only a few sorts of first reaction were searched. On a layer those were up to three sorts at what is left of the surface, and one attack on the inhibitor.", "known_errors": "Such calculations failed our test of whether they predict a measured selectivity. A kinetic rule, which we fixed beforehand, turned their energies into a call of growth on one surface, on the other, or with no selectivity. It was right for 22 of 50 published cases (44%), where always saying “no selectivity” is right for 25. Of the 25 selective cases it got 6 and had 3 backwards, and it called 9 of the other 25 selective. Where all the functionals agreed it was right for 19 of 38. On 24 further cases it got 11, as does that same guess. This tests the slabs, the energies and that rule together, and says nothing of any one energy's accuracy. The simpler comparisons of rates that are given here weren't tested themselves, and neither they nor the methods' agreement should be read as a forecast of whether or where a film grows. Each surface is one small, ideal patch, which is taken to stay as it is. A rate is that of the most reactive site that was found, however scarce, so a face with few such sites can seem as reactive as one with many. Steps, grain boundaries, dirt, later reactions, the precursor's decomposition in the gas and the growth of nuclei are left out, so a ratio of first steps' rates isn't a film's selectivity. This method's transition states missed our check against measurements: r²SCAN+rVV10 put 18 of 19, mostly of small molecules on silicon and metals, lower against the gas than experiments do, and was off by 0.38 eV on average (76% of their mean size, or 3.7 decades in a rate at 250 °C), and rev-vdW-DF2 by 0.30 eV (59%). A second check judged r²SCAN+rVV10's mean errors by pass marks that we fixed beforehand. Its measurements are mostly of small molecules, and its desorptions mostly of weakly bound ones, near 200 K. The 55 free-energy barriers to desorption from metals were 22% off, mostly too high, which passes, but is no better than guessing one value for all (rev-vdW-DF2 was 30% off, mostly too low, and misses). Without Au and Ag r²SCAN+rVV10's error is 32%, which would miss. The 31 on bare oxides and graphite were 18% off, which passes (rev-vdW-DF2 was 29% off, and misses). The 20 prefactors of desorption were 1.5 decades off, mostly too high, which only just passes, but is no better than guessing one value for all. The 16 free-energy barriers to a first reaction on metals were 26% off, mostly too low, which misses (rev-vdW-DF2 was 26% off, mostly too low, and misses). The 14 free-energy barriers to a layer's decomposition on metals were 51% off, mostly too high, which misses, and is no better than guessing one value for all (rev-vdW-DF2 was 50% off, and misses). The worst was four times too high, in a perfect layer that left its fragments no free site, and 3 more layers gave no value. The 10 chances that a precursor reacts at a collision were 4.2 decades off, too high in 8, which misses, and is no better than guessing one value for all (rev-vdW-DF2 was 4.0 decades off, too high in 8, and misses). About half of those references are our estimates from the dose that saturates a face, whereas the calculation is for its best site. The 12 chances that H₂ or CH₄ reacts at a collision with a metal were 1.6 decades off, too high in 12, which passes (rev-vdW-DF2 was 1.0 decades off, too high in 10, and passes). The 43 full layers' densities were 27% off, which misses. On metals the outcome was right for 42 of 43 molecules that react on heating, and 18 of 27 that leave whole, which misses. Another 5 of its slowest cases hadn't ended. No rate was checked for a precursor of Mo, Ru or Hf, on a native oxide, or for any precursor on a layer.", "definitions": "Energies are electronic ones, in eV, with no zero-point term. A binding energy, a top and a reaction energy count from the surface and the molecule apart, and are negative where they lie lower. A reaction's top is its highest saddle, or what stands in for one, and its products may lie higher still. Its barrier is that top above the whole molecule's bound state, as it's given. No barrier was searched between that state and the gas or a path's start, so the desorption barrier is taken as the binding's size. A reaction's values are those of the site where its path was followed, and its product may lie lower at another. A table of the fastest reaction's rates takes each method's own fastest at each temperature. But on a layer each reaction's way in from the gas was followed too, and gives the top where it's the harder step. A layer's loss counts from the intact layer, with any co-reactant apart. It's that of one of the better-held molecules, so a weaker one may go sooner, and the last ones later. A method that has no value for it is given r²SCAN+rVV10's in the fates. Those and the uptakes are a freshly dosed layer's, before any co-reactant. A star marks what is bound to the surface, and ·H a molecule or ligand that has taken up a hydrogen.", "rates": {"about": "Rates are by transition-state theory, from each named method's energies on r²SCAN+rVV10's structures, with a value for each temperature. The spread is the range of the methods' logarithms. rev-vdW-DF2 and optB88-vdW are close kin, so their agreement shows little. Gases are ideal, with their translation, rigid rotation, symmetry number and spin. Calculated vibrations are r²SCAN+rVV10's harmonic ones, of the whole molecule and of the surface's light atoms that it engages. A small imaginary one counts as real, and any under 50 cm⁻¹ is raised to that. Estimated vibrations come from a rule of ours, which turns a gas's rigid motions into soft vibrations and is fitted to calculated ones, so their prefactors are only typical ones. On 919 calculated states, most of them outside that fit, it misses the free energy's thermal part by 12% on average (about 13-fold in a rate at 280 °C), and by far more with bulky ligands, so it's shifted to match a like calculated state where there is one. For a bulky precursor that is bonded or reacting on an insulator's layer, that shift instead comes from fits of ours to how tightly its structure is held, made on about 4,000 calculated states. With each face left out in turn, they miss those states' thermal part by 5% on average (about threefold in a rate at 250 °C). They're less sure in the most crowded states, and at a top that is no saddle. On a conductor's layer the same fits are used, and are less sure, since they were made on insulators. They're corrected there by half of their mean miss on the clean face, for that precursor or else for others. Every site is taken to cover 0.2 nm², to match the calculated one, to ignore its neighbours and to trap each molecule that strikes it while it's empty. Desorption follows from that by detailed balance. “At once” marks a constant over kT/h, about 10¹³ s⁻¹, where this theory fails and no spread is given. A reaction's rate is how fast an unreacted site is converted for good, if that were its only reaction. A product can fall back until its by-product leaves, or until a further step uses it up, which is assumed to take a second. Only the time that a site spends unreacted is counted, so a rate can exceed that step's. A layer's group that leaves as a molecule counts as lost only once it's in the gas. An H atom that splits off an arriving molecule on a metal is assumed not to return. The rate includes the wait for a molecule, so it can't exceed the collisions, and methods that all reach that limit may still differ on the barrier. Tunnelling, other conformers and a weakly bound molecule's free gliding are left out, so the spread isn't the whole error. These are single steps on an ideal face, and not rates of growth.", "celsius": [150, 250, 350], "pressures_Pa": {"precursor": 10, "inhibitor": 100, "co-reactant": 100}}, "surfaces": {"Ru(0001)": {"is": "bare Ru(0001)", "work_function_eV": {"r²SCAN+rVV10": 5.15}}, "ZrO₂": {"is": "hydroxylated monoclinic ZrO₂(-111), with 4.5 bridging OH per nm²", "note": "Every OH bridges two Zr, whereas half of those on the like face of HfO₂ are terminal, so the two differ in their sites as well as their cation.", "slab's_band_edges_from_the_vacuum_eV": {"r²SCAN+rVV10": {"highest_filled": -6.52, "lowest_empty": -2.09}, "HSE06-D3(BJ)": {"highest_filled": -7.22, "lowest_empty": -1.67}}}}, "precursor_on_the_clean_surfaces": {"Ru(0001)": {"doubts": ["Some of these results are doubtful; see the notes after them."], "whole_molecule": {"shortest_distances_Å": {"its Ru to the face's Ru": 2.56, "its C to the face's Ru": 2.14}, "its_most_stretched_bond": "Ru–C, by 114%", "bader_charge_of_the_bound_molecule_e": -0.38, "binding_energy_eV": {"r²SCAN+rVV10": -3.15, "rev-vdW-DF2": -2.7, "optB88-vdW": -2.62, "spread": "0.53 eV (17%)"}, "vibrations": "calculated", "desorption": {"log10_prefactor_per_second_at_250_C": 18.1, "log10_rate_constant_per_second": {"r²SCAN+rVV10": [-20.3, -13.0, -8.0], "rev-vdW-DF2": [-15.0, -8.6, -4.3], "optB88-vdW": [-14.0, -7.9, -3.7], "spread": [6.3, 5.1, 4.3]}}}, "fastest_reaction_by_r²SCAN+rVV10_at_250_C": {"equation": "Ru(EtCp)₂ → C₁₄H₁₇Ru* + H*, by C–H scission", "doubts": ["Its top is the highest structure on the lowest way through all that DFT's search calculated, and may be no true saddle.", "Some of these results are doubtful; see the notes after them."], "sort": "scission of one of its C–H bonds", "lengths_at_its_top_Å": {"C–H, parting": 1.44}, "bader_charge_of_the_gas's_atoms_at_its_end_e": -0.59, "vibrations": "calculated", "log10_prefactor_per_second_at_250_C": 13.0, "notes_on_the_results": {"doubts": ["An approximate top stands in for its transition state, so its rate is rough.", "On its path the molecule comes near its periodic image, so the values include that contact."]}}, "other_reactions": [{"equation": "Ru(EtCp)₂ → Ru(EtCp)* + EtCp*", "no_result": "DFT followed it, but its top, its product or its rate was unsound, so its values are left out. As calculated it wasn't clearly faster than those that are given, though it might be."}], "notes_on_the_results": {"doubts": ["The bound molecule comes within 2.3 Å of its periodic image, so its energy includes that contact.", "The bound molecule has a bond far longer than in the gas (Ru–C, by 114%), so it's only loosely called whole. Its binding, and the barriers that count from it, are those of a molecule that has already opened or partly come apart."]}}}, "inhibitor_on_the_clean_surfaces": {"Ru(0001)": {"whole_molecule": {"shortest_distances_Å": {"its N to the face's Ru": 2.35}, "its_most_stretched_bond": "Si–N, by 5%", "bader_charge_of_the_bound_molecule_e": 0.03, "binding_energy_eV": {"r²SCAN+rVV10": -1.45, "rev-vdW-DF2": -1.1, "optB88-vdW": -1.15, "spread": "0.35 eV (24%)"}, "vibrations": "calculated", "desorption": {"log10_prefactor_per_second_at_250_C": 18.7, "log10_rate_constant_per_second": {"r²SCAN+rVV10": [1.7, 5.0, 7.2], "rev-vdW-DF2": [5.9, 8.4, 10.0], "optB88-vdW": [5.3, 7.9, 9.6], "spread": [4.2, 3.4, 2.8]}}}, "fastest_reaction_by_r²SCAN+rVV10_at_250_C": {"equation": "SiMe₃(NMe₂) → C₅H₁₄NSi* + H*, by C–H scission", "doubts": ["Some of these results are doubtful; see the notes after them."], "sort": "scission of one of its C–H bonds", "lengths_at_its_top_Å": {"C–H, parting": 1.45}, "bader_charge_of_the_gas's_atoms_at_its_end_e": -0.6, "reaction_energy_eV": {"r²SCAN+rVV10": -2.25, "rev-vdW-DF2": -1.81, "optB88-vdW": -1.68, "spread": "0.57 eV (25%)"}, "vibrations": "calculated", "log10_prefactor_per_second_at_250_C": 12.0, "notes_on_the_results": {"doubts": ["Its reaction energy is that of a lower form of the product, to which no way was calculated."]}}, "other_reactions": [{"equation": "SiMe₃(NMe₂) → SiMe₃* + NMe₂*", "doubts": ["Some of these results are doubtful; see the notes after them."], "r²SCAN+rVV10": {"reaction_energy_eV": -2.14}, "notes_on_the_results": {"doubts": ["No path was found.", "On its path the molecule comes near its periodic image, so the values include that contact.", "Its reaction energy is that of a lower form of the product, to which no way was calculated."]}}]}, "ZrO₂": {"cell": "1.33 nm², 126 atoms before the gas, 1×1 k-points and 540 eV", "doubts": ["Some of these results are doubtful; see the notes after them."], "whole_molecule": {"shortest_distances_Å": {"its N to the face's Zr": 2.65}, "its_most_stretched_bond": "Si–N, by 4%", "bader_charge_of_the_bound_molecule_e": 0.03, "binding_energy_eV": {"r²SCAN+rVV10": -1.12, "rev-vdW-DF2": -0.92, "optB88-vdW": -1.16, "HSE06-D3(BJ)": -1.32, "ωB97M-V": -1.22, "spread": "0.40 eV (36%)"}, "vibrations": "calculated", "desorption": {"log10_prefactor_per_second_at_250_C": 19.0, "log10_rate_constant_per_second": {"r²SCAN+rVV10": [7.2, 9.5, 11.0], "rev-vdW-DF2": [9.6, 11.5, 12.7], "optB88-vdW": [6.7, 9.1, 10.7], "HSE06-D3(BJ)": [4.9, 7.6, 9.4], "ωB97M-V": [6.0, 8.5, 10.2], "spread": [4.7, 3.9, 3.3]}}}, "fastest_reaction_by_r²SCAN+rVV10_at_250_C": {"equation": "O–H* + SiMe₃(NMe₂) → O–SiMe₃* + HNMe₂", "sort": "exchange of its NMe₂ with the face's O–H", "lengths_at_its_top_Å": {"O–H, parting": 2.22, "H–N, forming": 1.04, "Si–O, forming": 2.39}, "reaction_energy_with_the_by_product_in_the_gas_eV": {"r²SCAN+rVV10": -1.01, "rev-vdW-DF2": -0.88, "optB88-vdW": -1.02, "HSE06-D3(BJ)": -1.19, "ωB97M-V": -1.05, "spread": "0.31 eV (31%)"}, "desorption_barrier_of_the_by_product_eV": {"r²SCAN+rVV10": 0.47, "rev-vdW-DF2": 0.39, "optB88-vdW": 0.52, "HSE06-D3(BJ)": 0.52, "ωB97M-V": 0.49, "spread": "0.13 eV (28%)"}, "vibrations": "calculated", "log10_prefactor_per_second_at_250_C": 12.2}, "other_reactions": [{"equation": "SiMe₃(NMe₂) → SiMe₃* + NMe₂*", "doubts": ["Some of these results are doubtful; see the notes after them."], "r²SCAN+rVV10": {"reaction_energy_eV": -0.87}, "notes_on_the_results": {"doubts": ["At 250 °C its product mostly falls back.", "Its saddle is very loose, or another motion's.", "Its reaction energy is that of a lower form of the product, to which no way was calculated."]}}], "notes_on_the_results": {"doubts": ["The face has rearranged under the bound molecule, in that 1 of its Zr–O bonds parted. The binding includes that, and no barrier to it was searched for."]}}}, "inhibitor_layers": {"Ru(0001)": {"form": "a layer of SiC₅H₁₄N from SiMe₃(NMe₂), held by C–Ru and N–Ru bonds (SiMe₃(NMe₂) → SiC₅H₁₄N* + ½ H₂)", "molecules_in_the_cell": 3, "molecules_per_nm2": 1.9, "height_Å": 5.4, "bonds_to_the_face": {"C–Ru": {"for_each_molecule": 3.0, "mean_Å": 2.33}, "N–Ru": {"for_each_molecule": 1.0, "mean_Å": 2.34}}, "share_of_the_face_hidden_from_above": 0.8, "widest_opening_from_above_Å": 1.8, "widest_opening_with_one_missing_Å": 7.6, "energy_of_adding_the_first_eV": {"r²SCAN+rVV10": -1.65, "rev-vdW-DF2": -1.35, "optB88-vdW": -1.29, "spread": "0.36 eV (22%)"}, "loss_by_heat": {"equation": "C₅H₁₄NSi* → CH₂* + C₄H₁₂NSi*", "doubts": ["Only the scission of one of each molecule's Si–C bonds was searched. Its other bonds may part far sooner.", "Some of these results are doubtful; see the notes after them."], "reaction_energy_eV": {"r²SCAN+rVV10": -0.73, "rev-vdW-DF2": -0.68, "optB88-vdW": -0.59, "spread": "0.14 eV (19%)"}, "vibrations": "calculated and estimated", "log10_rate_of_crossing_its_top_per_molecule_per_second": {"r²SCAN+rVV10": [10.1, 10.6, 11.0], "rev-vdW-DF2": [10.3, 10.8, 11.1], "optB88-vdW": [9.4, 10.1, 10.5], "spread": [0.9, 0.7, 0.6]}, "notes_on_the_results": {"doubts": ["By r²SCAN+rVV10 at 250 °C its product mostly falls back, so its rate of crossing is an upper limit on its decomposing by this path.", "Another proposed path, which might be lower, came to nothing in DFT.", "In C₅H₁₄NSi* → CH₂* + C₄H₁₂NSi* nothing was followed to the gas. Its products were reached by no joined path, and may still lie far above their lowest places. So the molecule may decompose nearly as fast as it crosses that top.", "Its reaction energy is that of a lower form of the product, to which no way was calculated."]}}, "loss_by_H₂": {"equation": "C₅H₁₄NSi* + H₂ → SiMe₃(NMe₂) + H*", "doubts": ["Some of these results are doubtful; see the notes after them."], "reaction_energy_with_the_by_product_in_the_gas_eV": {"r²SCAN+rVV10": 0.61, "rev-vdW-DF2": 0.45, "optB88-vdW": 0.54, "spread": "0.16 eV (26%)"}, "vibrations": "calculated", "log10_rate_per_molecule_per_second": {"r²SCAN+rVV10": [-1.6, 2.5, 4.5], "rev-vdW-DF2": [1.6, 3.6, 3.9], "optB88-vdW": [2.0, 3.4, 3.5], "spread": [3.6, 1.1, 1.0]}, "notes_on_the_results": {"doubts": ["This is of H₂'s binding. The face has rearranged under the bound molecule, in that 2 of its Ru–C and 1 of its Ru–H bonds parted. The binding includes that, and no barrier to it was searched for.", "This is of H₂'s binding. The bound molecule has a bond far longer than in the gas (H–H, by 31%), so it's only loosely called whole.", "The layer is crowded, in that its weakest molecule gains 0.4 eV less than a lone one in r²SCAN+rVV10. Any one molecule's loss can relieve that, so a fast loss may only thin the layer."]}}}, "ZrO₂": {"form": "a layer of SiC₃H₉ from SiMe₃(NMe₂), held by Si–O bonds, in place of some of the face's H (SiMe₃(NMe₂) + H* → SiC₃H₉* + C₂H₇N)", "molecules_in_the_cell": 4, "molecules_per_nm2": 3.0, "height_Å": 3.7, "bonds_to_the_face": {"Si–O": {"for_each_molecule": 1.0, "mean_Å": 1.64}}, "share_of_the_face_hidden_from_above": 0.92, "widest_opening_from_above_Å": 1.2, "widest_opening_with_one_missing_Å": 5.7, "face's_protons_left_in_the_cell": {"O–H": 2}, "energy_of_adding_the_first_eV": {"r²SCAN+rVV10": -1.03, "rev-vdW-DF2": -0.87, "optB88-vdW": -1.01, "HSE06-D3(BJ)": -1.18, "ωB97M-V": -1.08, "spread": "0.31 eV (30%)"}, "loss_by_heat": {"equation": "C₃H₉OSi* + H* → C₃H₁₀OSi", "note": "In r²SCAN+rVV10 its top is crossed far faster than this, and the rate is set by the escape of what leaves.", "reaction_energy_with_the_by_product_adsorbed_eV": {"r²SCAN+rVV10": 0.59, "rev-vdW-DF2": 0.46, "optB88-vdW": 0.47, "HSE06-D3(BJ)": 0.58, "ωB97M-V": 0.67, "spread": "0.21 eV (36%)"}, "reaction_energy_with_the_by_product_in_the_gas_eV": {"r²SCAN+rVV10": 2.0, "rev-vdW-DF2": 1.71, "optB88-vdW": 1.99, "HSE06-D3(BJ)": 2.18, "ωB97M-V": 2.18, "spread": "0.47 eV (24%)"}, "vibrations": "calculated", "log10_rate_per_molecule_per_second": {"r²SCAN+rVV10": [-4.1, 0.2, 3.1], "rev-vdW-DF2": [-0.7, 3.0, 5.5], "optB88-vdW": [-4.1, 0.2, 3.2], "HSE06-D3(BJ)": [-6.3, -1.6, 1.6], "ωB97M-V": [-6.3, -1.6, 1.6], "spread": [5.6, 4.6, 3.9]}, "notes_on_the_results": {"doubts": ["The step C₃H₉OSi* + H* → C₃H₁₀OSi uses up a cell's 2 remaining acidic H, so by itself it can take at most 2 of its 4 molecules, and only thins the layer."]}}, "loss_by_H₂": {"equation": "C₃H₉OSi* + H₂ → C₃H₁₀OSi + H*", "note": "In r²SCAN+rVV10 its top is crossed far faster than this, and the rate is set by the escape of what leaves.", "reaction_energy_with_the_by_product_in_the_gas_eV": {"r²SCAN+rVV10": 2.08, "rev-vdW-DF2": 1.94, "optB88-vdW": 2.24, "HSE06-D3(BJ)": 2.17, "ωB97M-V": 2.12, "spread": "0.30 eV (14%)"}, "vibrations": "calculated", "log10_rate_per_molecule_per_second": {"r²SCAN+rVV10": [-15.6, -10.8, -7.6], "rev-vdW-DF2": [-13.9, -9.4, -6.5], "optB88-vdW": [-17.4, -12.3, -8.8], "HSE06-D3(BJ)": [-16.6, -11.6, -8.3], "ωB97M-V": [-16.0, -11.1, -7.9], "spread": [3.5, 2.9, 2.3]}, "notes_on_the_results": {"doubts": ["A path with a saddle 0.33 eV lower was passed over, for its poorer product or its other stages."]}}}}, "precursor_on_a_full_layer": {"Ru(0001)": {"note": "These take the layer as given, though r²SCAN+rVV10 doesn't show it to stay at 150 or 250 or 350 °C.", "cell": "1.57 nm², with 163 atoms in the slab and its layer, 2×2 k-points and a cutoff of 510 eV", "not_searched": ["The clean face's reaction Ru(EtCp)₂ → Ru(EtCp)* + EtCp* wasn't searched here."], "whole_molecule": {"shortest_distances_Å": {"its H to an inhibitor's H": 2.06}, "height_of_its_Ru_above_the_undisturbed_layer's_highest_heavy_atom_Å": 2.9, "bader_charge_of_the_bound_molecule_e": -0.01, "binding_energy_eV": {"r²SCAN+rVV10": -0.63, "rev-vdW-DF2": -0.56, "optB88-vdW": -0.82, "spread": "0.26 eV (41%)"}, "vibrations": "estimated", "desorption": {"log10_rate_constant_per_second": {"r²SCAN+rVV10": [12.0, "at once", "at once"], "rev-vdW-DF2": [12.8, "at once", "at once"], "optB88-vdW": [9.8, 11.4, 12.5], "spread": [3.0, null, null]}}}, "fastest_reaction_by_r²SCAN+rVV10_at_250_C": {"equation": "Ru(EtCp)₂ → C₁₄H₁₇Ru* + H*, by C–H scission", "doubts": ["Some of these results are doubtful; see the notes after them."], "sort": "scission of one of its C–H bonds", "lengths_at_its_top_Å": {"C–H, parting": 1.51}, "reaction_energy_eV": {"r²SCAN+rVV10": -0.47, "rev-vdW-DF2": -0.14, "optB88-vdW": -0.47, "spread": "0.33 eV (70%)"}, "vibrations": "estimated", "log10_prefactor_per_second_at_250_C": 12.6, "notes_on_the_results": {"doubts": ["By r²SCAN+rVV10 at 250 °C its H could return within a second, so its rate holds only if that H is carried off.", "The search moved inhibitors by up to 2.6 Å across the face, and the energies include that. No barrier to those moves was calculated, so the layer may block more than this shows."]}}}, "ZrO₂": {"note": "These take the layer as given, though r²SCAN+rVV10 doesn't show it to stay at 250 or 350 °C.", "cell": "1.33 nm², with 174 atoms in the slab and its layer, 1×1 k-points and a cutoff of 540 eV", "not_searched": ["The clean face's reaction Ru(EtCp)₂ → Ru(EtCp)* + EtCp* wasn't searched here."], "whole_molecule": {"shortest_distances_Å": {"its H to an inhibitor's H": 2.29}, "height_of_its_Ru_above_the_undisturbed_layer's_highest_heavy_atom_Å": 3.2, "bader_charge_of_the_bound_molecule_e": 0.0, "binding_energy_eV": {"r²SCAN+rVV10": -0.59, "rev-vdW-DF2": -0.51, "optB88-vdW": -0.76, "HSE06-D3(BJ)": -0.66, "ωB97M-V": -0.69, "spread": "0.25 eV (42%)"}, "vibrations": "estimated", "desorption": {"log10_rate_constant_per_second": {"r²SCAN+rVV10": [12.5, "at once", "at once"], "rev-vdW-DF2": ["at once", "at once", "at once"], "optB88-vdW": [10.5, 12.0, 13.0], "HSE06-D3(BJ)": [11.8, 13.0, "at once"], "ωB97M-V": [11.3, 12.7, "at once"]}}}}}, "precursor_on_a_layer_with_one_molecule_missing": {"Ru(0001)": {"note": "These take the layer as given, though r²SCAN+rVV10 doesn't show it to stay at 150 or 250 or 350 °C.", "cell": "1.57 nm², with 142 atoms in the slab and its layer, 2×2 k-points and a cutoff of 510 eV", "not_searched": ["No further reaction was searched, since in the learned potential the precursor reacts freely with the face itself."], "whole_molecule": {"shortest_distances_Å": {"its H to the face's Ru": 1.79, "its Ru to the face's Ru": 2.47}, "height_of_its_Ru_above_the_undisturbed_layer's_highest_heavy_atom_Å": -2.6, "bader_charge_of_the_bound_molecule_e": -0.33, "binding_energy_eV": {"r²SCAN+rVV10": -0.91, "rev-vdW-DF2": -0.58, "optB88-vdW": -0.83, "spread": "0.33 eV (36%)"}, "vibrations": "estimated", "desorption": {"log10_prefactor_per_second_at_250_C": 18.0, "log10_rate_constant_per_second": {"r²SCAN+rVV10": [6.7, 8.9, 10.3], "rev-vdW-DF2": [10.6, 12.0, 13.0], "optB88-vdW": [7.6, 9.6, 10.9], "spread": [3.9, 3.1, 2.7]}}}, "fastest_reaction_by_r²SCAN+rVV10_at_250_C": {"equation": "Ru(EtCp)₂ → C₁₄H₁₇Ru* + H*, by C–H scission", "doubts": ["Some of these results are doubtful; see the notes after them."], "sort": "scission of one of its C–H bonds", "lengths_at_its_top_Å": {"C–H, parting": 1.4}, "reaction_energy_eV": {"r²SCAN+rVV10": -1.36, "rev-vdW-DF2": -0.99, "optB88-vdW": -1.31, "spread": "0.37 eV (27%)"}, "vibrations": "estimated", "notes_on_the_results": {"doubts": ["By r²SCAN+rVV10 at 250 °C its H could return within a second, so its rate holds only if that H is carried off.", "Its saddle wasn't followed down to the reactants and the products."]}}}, "ZrO₂": {"note": "These take the layer as given, though r²SCAN+rVV10 doesn't show it to stay at 250 or 350 °C.", "cell": "1.33 nm², with 162 atoms in the slab and its layer, 1×1 k-points and a cutoff of 540 eV", "not_searched": ["The clean face's reaction Ru(EtCp)₂ → Ru(EtCp)* + EtCp* wasn't searched here."], "whole_molecule": {"shortest_distances_Å": {"its C to the face's Zr": 3.19}, "height_of_its_Ru_above_the_undisturbed_layer's_highest_heavy_atom_Å": 0.5, "bader_charge_of_the_bound_molecule_e": 0.03, "binding_energy_eV": {"r²SCAN+rVV10": -1.05, "rev-vdW-DF2": -0.8, "optB88-vdW": -1.2, "HSE06-D3(BJ)": -1.18, "ωB97M-V": -1.27, "spread": "0.47 eV (45%)"}, "vibrations": "estimated", "desorption": {"log10_prefactor_per_second_at_250_C": 18.2, "log10_rate_constant_per_second": {"r²SCAN+rVV10": [7.1, 9.2, 10.7], "rev-vdW-DF2": [10.0, 11.6, 12.7], "optB88-vdW": [5.3, 7.8, 9.4], "HSE06-D3(BJ)": [5.6, 8.0, 9.6], "ωB97M-V": [4.4, 7.1, 8.8], "spread": [5.6, 4.5, 3.9]}}}, "fastest_reaction_by_r²SCAN+rVV10_at_250_C": {"equation": "O–H* + Ru(EtCp)₂ → O–Ru(EtCp)* + EtCpH", "doubts": ["Some of these results are doubtful; see the notes after them."], "sort": "exchange of its EtCp with the face's O–H", "lengths_at_its_top_Å": {"O–H, parting": 1.32, "H–C, forming": 1.32, "Ru–O, forming": 2.04}, "reaction_energy_with_the_by_product_in_the_gas_eV": {"r²SCAN+rVV10": 1.15, "rev-vdW-DF2": 1.14, "optB88-vdW": 0.83, "HSE06-D3(BJ)": 1.06, "ωB97M-V": 1.39, "spread": "0.56 eV (49%)"}, "desorption_barrier_of_the_by_product_eV": "The products lie under 0.1 eV higher apart than where the path ended, which may be a strained state.", "vibrations": "estimated", "log10_prefactor_per_second_at_250_C": 12.4, "notes_on_the_results": {"doubts": ["Other bonds changed too, or an inhibitor was pushed up, and the energies include that."]}}}}, "comparison": {"about": "These are calculated steps on ideal slabs, and no forecast of whether or where a film grows, even where the methods agree. A rule that we built on such steps called 22 of 50 published cases of selective deposition rightly (44%), where always saying “no selectivity” gets 25. What follows comes from the same states as the rates above. The precursor's uptake is how often an empty site gains it for at least a second. Where the bound molecule stays that long, every collision is assumed to count, less any that a calculated saddle before that state turns back. Otherwise it's the collisions times the chance of its likeliest reaction that leaves its central atom there. It has a range where a product can fall back or carry that atom off, or where the whole molecule, if it ignored its neighbours, would fill most sites but leaves within a second, as the further step that uses that state up takes a second or no time. Where r²SCAN+rVV10 has a by-product leave within that second, its calculated exit is the further step, and gives no range. By our own criterion the inhibitor stays where a lone molecule takes the layer's form within 100 s at 100 Pa, and then can't return to the gas within a second. A form that loses an H to a metal, or an acidic one to a bare metallic nitride's N or a metal's adsorbed O (whose hop to the metal is assumed), stays instead unless it's over 0.2 eV uphill in free energy, with that H adsorbed or gone as H₂ at 0.1 Pa, and always where we lack the H's energy. The layer is then taken to be complete, unless heat removes one of its molecules, or takes one over the top of a scission on a metal (other than a β hydrogen's), within a second, which may only thin it, and the precursor then has no rate. Nor has it where a form that wouldn't last crosses such a top, or loses one of two fragments other than H, sooner than it returns to the gas. Otherwise, where no form stays the surface is taken to be clean, though a few molecules may still break there, and where only another form does, whose layer wasn't calculated, the precursor has no rate. A layer is full by our own cut-off on what a further molecule gains, and a missing molecule's site is as it was before the inhibitor came. Further bonds, cross-links and reactions of a molecule's leftover ligands are left out, and only a few sorts of loss were searched. A form that has given off a by-product is assumed not to return, though on a hydroxylated oxide it might, by taking a neighbouring OH's proton.", "the_inhibitor's_fate": {"Ru(0001)": {"note": "These leave out a possible way of decomposing, which wasn't searched.", "r²SCAN+rVV10": ["thins or decomposes", "thins or decomposes", "thins or decomposes"], "rev-vdW-DF2": ["thins or decomposes", "thins or decomposes", "thins or decomposes"], "optB88-vdW": ["thins or decomposes", "thins or decomposes", "thins or decomposes"]}, "ZrO₂": {"r²SCAN+rVV10": ["stays", "is thinned by heat", "is thinned by heat"], "rev-vdW-DF2": ["stays", "is thinned by heat", "is thinned by heat"], "optB88-vdW": ["stays", "is thinned by heat", "is thinned by heat"], "HSE06-D3(BJ)": ["stays", "stays", "is thinned by heat"], "ωB97M-V": ["stays", "stays", "is thinned by heat"]}}, "log10_of_the_precursor's_uptake_on_Ru(0001)_over_that_on_ZrO₂": {"without the inhibitor": {"r²SCAN+rVV10": [15.7, 13.8, 12.5], "rev-vdW-DF2": [16.9, 14.8, 13.3], "optB88-vdW": [12.7, 11.4, 10.4], "spread": [4.2, 3.4, 2.9]}}, "at_250_C": {"the inhibitor": "By r²SCAN+rVV10, on Ru(0001) the inhibitor thins or decomposes, and on ZrO₂ it is thinned by heat. On Ru(0001) heat breaks up a better-held molecule of the layer in very roughly 10^-11 s (C₅H₁₄NSi* → CH₂* + C₄H₁₂NSi*, -0.7 eV), though its fragments may rejoin. What that leaves can differ from the calculated gap. On Ru(0001) H₂ removes a better-held molecule of the layer in about 10^-3 s (C₅H₁₄NSi* + H₂ → SiMe₃(NMe₂) + H*, +0.6 eV), which may only thin it, as it's crowded. What that leaves can differ from the calculated gap. On ZrO₂ heat removes a better-held molecule of the layer in about 10^0 s (C₃H₉OSi* + H* → C₃H₁₀OSi, +2.0 eV), but that uses up the acidic H, and so only thins it. What that leaves can differ from the calculated gap. By HSE06-D3(BJ) and ωB97M-V, on ZrO₂ it stays.", "without the inhibitor": "By r²SCAN+rVV10, on Ru(0001) the precursor binds by 3.2 eV and stays, and is assumed to be taken up at every collision, which is an upper limit, as any barrier on its way in is left out. On Ru(0001) its bound state already has a bond far longer than in the gas, and so is partly reacted. On ZrO₂ the precursor is taken up by reacting (O–H* + Ru(EtCp)₂ → O–Ru(EtCp)* + EtCpH), at about 10^-10 s⁻¹. On ZrO₂ part of that reaction's way has no calculated top, so the rate may be too high. Its calculated uptake is at least tenfold faster on Ru(0001) by all 3 methods."}}}